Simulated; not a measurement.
{"material": "amorphous SiO₂/largely crystalline HfO₂ with an oxide layer of 50% Ce and 50% In", "family": "dipole layers between amorphous silica and largely crystalline hafnia", "design": {"dopant": "Ce", "codopant": "In", "share": 50}, "added_cations_1e14_per_cm2": {"Ce": 3.63, "In": 3.63}, "method": "Learned potentials made this structure. NEP89 quenched the two films, and PET-MAD relaxed them, and then, with every mass set to 25 u, melted the middle of the stack at 5000 K, held it at 3200 K for 4.5 ps, cooled it to 1400 K in 9 ps and then to 100 K, and relaxed it. r²SCAN at 500 eV (PAW, Γ point, dipole correction) then relaxed it for up to 12 steps, towards 0.12 eV/Å. Atoms tagged 0 stayed where the potentials put them, and those tagged 2 moved as one body. The undoped stacks' and crystalline oxides' values were calculated beforehand in the DFT code, with the same PAW files. A threshold shift is the vacuum step of a blank, which is the same stack with a layer of HfO₂, less this stack's.", "check_against_measurements": "This method missed its check: for six elements, differences between mean shifts were 0.32 V off, where 0.25 was allowed and predicting no change gives 0.44. That supports a large change's direction, and not its size. The other quantities are unchecked. No measured shift was compared for Ce. No measured shift was compared for In.", "limits": "There is no silicon channel, gate metal or fixed charge, and the layer was put at the interface by hand. The potentials have no explicit long-range electrostatics. PET-MAD's energies favour large dipoles more than r²SCAN's do, so it probably exaggerates differences between layers. The slab's free faces can set its gap. The melt's height is fixed by an assumed volume for each oxide, which the added thickness mostly repeats.", "note": "This is one small glass. Its step scatters from glass to glass by 0.6 to 1.2 V, depending on the layer, so only the mean of many is a prediction. A state's shares are as the DFT code divides it among the atoms, and another division would give other shares.", "zero_of_the_shifts": "The blank only adds HfO₂ to HfO₂, which should shift nothing, yet its vacuum step lies 0.26 ± 0.05 V from that of the stack with no layer, for an unknown cause. So the zero of these shifts is unsure by about that much, and those from the blank were mostly more negative than the measured ones.", "threshold_shift_of_all_cells_V": {"mean": -0.339, "standard_error": 0.061, "cells": 121, "mean_from_the_stack_with_no_layer": -0.083}, "r2SCAN": {"vacuum_step_hafnia_less_silica_eV": -2.014, "slab_gap_eV": 1.355, "highest_filled_state_shares": {"O": 0.95, "Si": 0.0, "Hf": 0.03, "In": 0.01, "Ce": 0.01}, "lowest_empty_state_shares": {"O": 0.03, "Si": 0.0, "Hf": 0.0, "In": 0.0, "Ce": 0.97}, "threshold_shift_V": -0.372, "largest_force_left_eV_per_angstrom": 2.828, "dopants": {"Ce": {"effective_coordination_number": 5.34, "oxygen_bond_angstrom": 2.239, "share_of_its_oxygens_on_Si": 0.71, "share_of_its_oxygens_on_Hf": 0.33}, "In": {"effective_coordination_number": 5.42, "oxygen_bond_angstrom": 2.15, "share_of_its_oxygens_on_Si": 0.41, "share_of_its_oxygens_on_Hf": 0.68}}, "Si_O_Si_bridges": 38, "oxygens_on_one_Si": 20, "O_O_bonds": 0}, "structure_from_the_learned_potentials": {"cell_angstrom": [10.5, 10.5, 29.0], "elements": "O Si Si Si O O O Si O O O Si Si O Si O Si Si Si O Si O O Si O O O Si Si O O O O O Si O O Si O O Si O O O O Si O O Si O O O O Si O Si O O O Si Si O O Si O O O O O O O O Hf O O Hf O O O O Hf O O Hf Hf O Hf O O O Hf O Hf O O O O O Hf O Hf O O O Hf O O Hf O O Hf Hf O O Hf O O O O Hf Hf O O O O Hf O Hf O O Hf O O O Hf O O O Hf O Hf O O Hf In O In O O Ce O O O O O O O In O In Ce O O Ce O Ce", "tags": "1110001111100100011011100101100111000101100000110010101100000111001000012121221112122112221111122121211122121111212222112211112222121122222211211111111111111111111111", "positions_angstrom": [[3.125, 5.57, 11.976], [3.774, 4.15, 11.469], [6.372, 7.38, 9.217], [1.159, 3.825, 6.011], [6.919, 7.622, 6.027], [6.469, 1.469, 6.248], [10.181, 4.176, 9.957], [9.61, 4.215, 11.496], [8.316, 0.013, 13.734], [7.803, 9.871, 10.931], [5.304, 8.352, 9.936], [8.874, 3.632, 6.337], [10.361, 4.846, 8.512], [2.814, 3.054, 12.181], [3.841, 4.795, 5.815], [1.033, 4.197, 7.598], [7.846, 0.888, 6.926], [7.208, 0.593, 10.02], [4.621, 9.809, 9.979], [4.77, 3.497, 5.416], [10.15, 4.734, 15.285], [9.914, 0.877, 10.207], [10.129, 5.647, 12.09], [8.081, 8.376, 6.911], [1.217, 0.791, 8.248], [0.545, 0.25, 12.86], [1.856, 8.238, 7.429], [5.094, 9.224, 15.58], [0.493, 10.491, 9.47], [8.982, 2.022, 6.63], [10.392, 9.069, 8.881], [5.365, 3.902, 11.76], [7.333, 1.929, 11.017], [8.587, 4.588, 14.944], [2.26, 1.358, 7.145], [3.602, 4.779, 7.414], [3.718, 9.927, 8.639], [2.789, 7.461, 16.289], [2.317, 4.683, 5.223], [7.983, 4.304, 11.577], [3.72, 9.88, 13.046], [7.567, 8.204, 8.47], [1.594, 2.268, 5.997], [10.159, 4.002, 5.385], [4.715, 6.122, 5.494], [6.066, 3.047, 6.299], [4.515, 0.067, 16.245], [5.627, 0.531, 9.757], [0.318, 7.854, 7.904], [0.245, 6.421, 8.678], [1.558, 9.904, 10.594], [8.157, 9.908, 6.37], [0.11, 8.208, 12.162], [4.162, 3.597, 8.357], [6.602, 9.001, 16.172], [6.82, 3.236, 11.974], [7.372, 3.883, 5.775], [3.384, 2.216, 7.958], [7.768, 0.681, 8.511], [3.17, 9.232, 7.262], [5.41, 7.195, 6.503], [3.791, 4.015, 9.845], [7.152, 6.624, 10.395], [1.135, 9.458, 12.095], [5.585, 6.609, 8.018], [2.811, 0.039, 6.369], [2.426, 8.827, 12.913], [9.612, 7.793, 6.784], [8.996, 4.578, 7.659], [4.389, 8.449, 6.571], [5.712, 3.369, 7.871], [7.722, 7.365, 13.522], [4.537, 0.15, 23.348], [2.636, 6.66, 17.744], [6.01, 0.151, 21.964], [2.942, 0.145, 19.561], [3.245, 8.908, 23.721], [8.53, 7.15, 21.769], [7.09, 0.086, 18.424], [7.283, 8.675, 20.13], [0.449, 2.045, 17.204], [8.533, 3.65, 21.77], [2.042, 8.838, 20.056], [4.537, 3.651, 23.351], [7.121, 5.404, 22.255], [7.625, 7.158, 18.015], [8.562, 0.293, 15.604], [6.004, 7.152, 21.961], [0.438, 1.9, 23.772], [0.438, 8.902, 23.774], [3.59, 1.698, 16.727], [7.428, 5.485, 20.094], [8.713, 3.716, 19.721], [7.41, 1.988, 20.137], [2.401, 5.438, 20.043], [3.284, 0.152, 21.763], [5.685, 8.9, 23.777], [9.692, 0.365, 17.606], [9.789, 3.65, 23.352], [9.309, 8.866, 16.102], [1.871, 5.405, 22.25], [2.152, 1.885, 20.251], [10.365, 7.14, 18.111], [7.346, 1.698, 16.284], [1.874, 1.903, 22.248], [0.753, 7.154, 21.959], [1.77, 8.692, 16.391], [7.124, 1.901, 22.257], [5.044, 2.959, 16.475], [2.057, 3.445, 18.083], [6.229, 8.746, 18.428], [8.907, 7.162, 19.637], [6.009, 3.652, 21.964], [6.456, 5.514, 16.221], [1.874, 8.903, 22.247], [0.758, 0.152, 21.958], [0.436, 5.402, 23.774], [5.683, 5.402, 23.777], [7.602, 3.781, 18.067], [3.273, 3.51, 19.646], [9.787, 7.152, 23.351], [8.535, 0.145, 21.771], [10.106, 1.586, 15.415], [9.904, 2.183, 19.19], [1.85, 0.533, 17.886], [8.753, 0.391, 19.521], [3.282, 3.653, 21.767], [9.792, 0.149, 23.35], [8.496, 5.404, 23.725], [8.498, 1.903, 23.726], [0.187, 9.031, 17.52], [3.242, 5.407, 23.72], [4.238, 1.614, 18.753], [5.026, 4.122, 19.051], [7.123, 8.901, 22.254], [3.278, 7.161, 21.765], [0.757, 3.654, 21.959], [3.246, 1.904, 23.72], [4.534, 7.153, 23.349], [5.686, 1.901, 23.777], [3.354, 7.3, 19.605], [4.388, 9.256, 19.13], [8.496, 8.901, 23.727], [6.323, 5.394, 18.24], [6.291, 2.066, 18.129], [0.834, 4.3, 14.255], [0.975, 5.333, 18.209], [9.972, 5.278, 19.719], [10.412, 4.106, 16.799], [8.104, 6.976, 15.544], [10.072, 2.868, 12.29], [3.197, 0.727, 13.718], [2.57, 6.541, 14.998], [5.186, 6.926, 18.98], [4.872, 9.192, 13.976], [1.997, 2.252, 15.77], [6.895, 2.701, 13.468], [6.824, 3.503, 15.336], [9.747, 9.109, 19.496], [9.103, 0.959, 12.128], [1.487, 6.309, 13.187], [4.145, 10.027, 11.501], [10.271, 6.371, 15.261], [8.453, 7.746, 11.665], [4.332, 7.977, 16.314], [1.499, 2.164, 13.59]]}, "structure_after_r2SCAN": {"cell_angstrom": [10.5, 10.5, 29.0], "elements": "O Si Si Si O O O Si O O O Si Si O Si O Si Si Si O Si O O Si O O O Si Si O O O O O Si O O Si O O Si O O O O Si O O Si O O O O Si O Si O O O Si Si O O Si O O O O O O O O Hf O O Hf O O O O Hf O O Hf Hf O Hf O O O Hf O Hf O O O O O Hf O Hf O O O Hf O O Hf O O Hf Hf O O Hf O O O O Hf Hf O O O O Hf O Hf O O Hf O O O Hf O O O Hf O Hf O O Hf In O In O O Ce O O O O O O O In O In Ce O O Ce O Ce", "tags": "1110001111100100011011100101100111000101100000110010101100000111001000012121221112122112221111122121211122121111212222112211112222121122222211211111111111111111111111", "positions_angstrom": [[3.27, 5.443, 11.958], [3.97, 4.061, 11.457], [6.345, 7.411, 9.219], [1.159, 3.825, 6.011], [6.919, 7.622, 6.027], [6.469, 1.469, 6.248], [10.286, 4.135, 9.932], [9.784, 4.263, 11.477], [8.618, -0.018, 13.687], [7.83, 9.89, 10.915], [5.293, 8.399, 9.962], [8.874, 3.632, 6.337], [10.361, 4.846, 8.512], [3.172, 2.846, 12.156], [3.841, 4.795, 5.815], [1.033, 4.197, 7.598], [7.846, 0.888, 6.926], [7.229, 0.604, 10.004], [4.618, 9.871, 9.991], [4.77, 3.497, 5.416], [10.541, 4.714, 15.091], [10.027, 0.829, 10.253], [10.352, 5.695, 11.995], [8.081, 8.376, 6.911], [1.217, 0.791, 8.248], [0.807, 0.326, 12.795], [1.856, 8.238, 7.429], [5.681, 8.96, 15.321], [0.574, 10.458, 9.469], [8.982, 2.022, 6.63], [10.392, 9.069, 8.881], [5.571, 3.94, 11.691], [7.486, 2.0, 10.852], [9.01, 4.606, 14.655], [2.26, 1.358, 7.145], [3.602, 4.779, 7.414], [3.718, 9.927, 8.639], [3.358, 7.315, 16.029], [2.317, 4.683, 5.223], [8.162, 4.384, 11.512], [3.986, 9.918, 13.119], [7.567, 8.204, 8.47], [1.594, 2.268, 5.997], [10.159, 4.002, 5.385], [4.715, 6.122, 5.494], [6.066, 3.047, 6.299], [5.282, -0.319, 16.288], [5.643, 0.575, 9.773], [0.318, 7.854, 7.904], [0.245, 6.421, 8.678], [1.695, 9.845, 10.532], [8.157, 9.908, 6.37], [0.324, 8.248, 12.162], [4.162, 3.597, 8.357], [7.228, 8.784, 15.777], [7.026, 3.272, 11.833], [7.372, 3.883, 5.775], [3.384, 2.216, 7.958], [7.768, 0.681, 8.511], [3.17, 9.232, 7.262], [5.41, 7.195, 6.503], [3.858, 3.987, 9.854], [7.146, 6.667, 10.398], [1.339, 9.496, 12.079], [5.585, 6.609, 8.018], [2.811, 0.039, 6.369], [2.632, 8.945, 12.98], [9.612, 7.793, 6.784], [8.996, 4.578, 7.659], [4.389, 8.449, 6.571], [5.712, 3.369, 7.871], [8.082, 7.391, 13.306], [5.1, 0.159, 23.022], [3.199, 6.567, 17.492], [6.572, 0.16, 21.637], [3.5, 0.147, 19.173], [3.807, 8.917, 23.394], [9.092, 7.158, 21.443], [7.675, 0.039, 17.94], [7.83, 8.779, 19.792], [0.963, 2.073, 17.039], [9.095, 3.659, 21.444], [2.569, 8.842, 19.695], [5.1, 3.66, 23.025], [7.684, 5.412, 21.929], [8.154, 7.162, 17.723], [8.999, 0.291, 15.534], [6.567, 7.161, 21.635], [1.001, 1.909, 23.445], [1.0, 8.911, 23.448], [4.105, 1.334, 15.955], [7.932, 5.488, 19.8], [9.228, 3.719, 19.399], [7.871, 1.951, 19.793], [2.958, 5.44, 19.774], [3.846, 0.161, 21.437], [6.248, 8.908, 23.45], [10.233, 0.386, 17.379], [10.352, 3.659, 23.026], [9.913, 8.894, 15.878], [2.433, 5.414, 21.923], [2.74, 1.856, 19.916], [10.934, 7.19, 17.836], [7.835, 1.792, 16.068], [2.437, 1.912, 21.922], [1.316, 7.163, 21.632], [2.42, 8.612, 16.133], [7.687, 1.91, 21.93], [5.386, 2.731, 15.857], [2.329, 3.513, 17.952], [6.734, 8.761, 18.103], [9.449, 7.193, 19.323], [6.572, 3.661, 21.638], [6.929, 5.498, 15.968], [2.436, 8.912, 21.921], [1.321, 0.162, 21.632], [0.998, 5.411, 23.448], [6.245, 5.411, 23.451], [8.089, 3.782, 17.785], [3.748, 3.504, 19.283], [10.35, 7.16, 23.025], [9.098, 0.154, 21.445], [10.547, 1.622, 15.222], [10.412, 2.164, 18.994], [2.305, 0.405, 17.519], [9.227, 0.347, 19.222], [3.844, 3.662, 21.441], [10.354, 0.158, 23.024], [9.058, 5.412, 23.399], [9.061, 1.912, 23.4], [0.823, 9.09, 17.266], [3.804, 5.416, 23.394], [4.645, 1.555, 18.168], [5.514, 4.013, 18.568], [7.685, 8.91, 21.928], [3.84, 7.17, 21.439], [1.319, 3.662, 21.633], [3.808, 1.913, 23.394], [5.097, 7.162, 23.023], [6.248, 1.91, 23.451], [3.895, 7.303, 19.328], [4.968, 9.24, 18.949], [9.058, 8.91, 23.401], [6.835, 5.396, 17.97], [6.68, 2.063, 17.813], [1.201, 4.305, 14.037], [1.446, 5.388, 17.93], [10.456, 5.311, 19.43], [10.787, 4.107, 16.586], [8.614, 7.005, 15.309], [10.252, 2.923, 12.275], [3.713, 0.68, 14.137], [3.045, 6.383, 14.774], [5.723, 6.917, 18.721], [5.234, 9.103, 13.767], [2.416, 2.38, 15.604], [7.217, 2.62, 13.274], [7.232, 3.543, 15.085], [10.3, 9.115, 19.21], [9.23, 1.052, 12.118], [1.73, 6.39, 13.085], [4.194, 10.201, 11.545], [10.755, 6.349, 15.074], [8.658, 7.786, 11.422], [4.954, 7.674, 16.002], [1.702, 2.211, 13.547]]}, "run_times": ["melt and quench of 2 cells with the learned potential PET-MAD, 64 runs (166 atoms): 2,064 to 6,425 s each on 4 vCPUs (AMD EPYC, Intel Xeon).", "r²SCAN relaxation, 127 runs (166 atoms): 439 to 4,465 s each on 16 vCPUs (AMD EPYC, Intel Xeon).", "HSE06 single point, 4 runs (166 atoms): 802 to 1,595 s each on 16 vCPUs (AMD EPYC, Intel Xeon).", "r²SCAN relaxation, with no result as it passed its time limit: 21,604 s on 16 vCPUs (AMD EPYC)."]}